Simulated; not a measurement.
{"series": "Guests making the same hops into vacancies of amorphous Ta₅₀N₃₂O₁₈, in which only the guest changes", "guest": "Sb", "host": "amorphous Ta₅₀N₃₂O₁₈", "what": "One Sb atom on a site of Ta, hopping into a vacancy of that site's element beside it. A real glass needn't diffuse by vacancies, which can close up, above all when it's warm.", "method": "Plane-wave PAW DFT in our DFT code, in neutral cells at the host's own lattice, with a Gaussian smearing of 0.1 eV and no vibrational terms. r²SCAN relaxed the atoms to about 0.025 eV/Å, and ran climbing-image elastic bands to 0.06, at the one k-point (¼, ¼, ¼) and without the program's default test that a top has only one unstable direction. Its energies are single points with a search for lower electronic states, on a shifted 2×2×2 mesh, with a smooth cutoff centred on 540 eV, and are extrapolated to no smearing. PBEsol and RPBE have the same structures, scaled to the host's volume in that functional, with no relaxation or search of their own, so a very low barrier can come out negative. They start from r²SCAN's state, or for a foreign guest from V to Ni afresh, with a moment on it.", "search": "The learned potential PET-MAD-S 1.6 tried 24 random vacancies, each with up to three of its nearest like atoms. 22 stayed open at both ends of a hop with a barrier, and each took its easiest such hop. r²SCAN ran 12 of them for the host's own atom, and these are among those that it confirmed. So they aren't a fair sample of all its sites, and probably favour that atom over a guest. A guest starts from that atom's band. The potential also relaxed three bowed paths for it, and r²SCAN ran the lowest that went another way, if that was about as low. Other neighbours' hops, and the vacancy's way back round the guest, weren't tried.", "definitions": "The substitution energy is that of exchanging a host atom for the guest, with both elements as reservoirs. It and the binding count from any lower state to which the host relaxed once its atom was put back (host_settled_by_eV). A vacancy's formation energy is against its own element too. The binding is positive where the guest makes the vacancy cheaper to form. The barrier is the path's top over its start. The activation over the host's own atom is the guest's barrier, less that atom's on the same hop and less the binding. An element's reference is its crystal, relaxed in each functional: rhombohedral Sb; body-centred cubic Ta. A rate is (kT/h) exp(−barrier/kT), with that prefactor assumed, for a guest that is already at the start. It ignores the hop back, and so is no rate of diffusion. Neighbours lie within 0.45 Å of the sum of the two covalent radii. Charges and volumes are Bader's, and are null where the program warned of unstable basins at or beside the guest, and for Be, whose charges proved erratic. Moments are Hirshfeld's, and in a host that is otherwise no magnet a small one on the cell alone may be an artefact. atoms_near lists those within 3.6 Å of the guest, by their x, y and z from it in Å. band is at the one k-point, and gives each image's distance of the guest from its start in Å, and its energy in eV. Of the other bands, an unfinished one was usually stopped as too high, so its top is no saddle, and one to no well ends under 0.05 eV below its top. band's_warnings are the program's own codes. estimated_change_at_a_relaxed_volume_eV comes from the pressures and the bulk modulus, and isn't included in any value.", "lab_check": "This sort of host hasn't been checked. In metallic glasses, changes between guests in the main method's mean activation over the host's own atom missed those in measured activation energies of diffusion by 105% of their size.", "known_errors": "Sites differ, and one guest's barriers in one host scatter by a median 60% of their mean. A missed path leaves a barrier too high. Twice as many bowed paths from another seed moved 48 barriers by a mean of 0.000 eV (0.0% of their mean size). Going from the one k-point to the mesh moved 1309 barriers of voids and vacancies by a mean of 0.05 eV (5% of their mean size), and a 3×3×3 mesh then moved 16 voids' barriers by a mean of 0.02 eV (1% of their mean size). VASP's r²SCAN, on the same structures, differed from 23 barriers by a mean of 0.005 eV (0.5% of their mean size). The test of a top's order left 13 voids' barriers unchanged, 12 of them in metallic glasses. Three more, in trial cells of nitrides, gave no comparison, as the repeat found a lower start. No larger cell was tried.", "the_host": {"cells": "3 periodic cells with no surface, chosen from four or five for a low energy and no strong Bragg peak, though so small a cell can be partly ordered or demixed. Learned potentials quenched them from the melt (NEP89, under 1 GPa, at about 100 and 600 K/ps; PET-MAD-S 1.6 at about 300 K/ps), with springs to keep hot anions from pairing. The learned PET-MAD-S 1.6 annealed each briefly and kept whichever of 410 or more local disturbances, swaps of unlike atoms among them, lowered it, and r²SCAN relaxed it to about zero stress. Such a glass can still settle further, and a deposited film can be more porous, less pure or crystalline.", "atoms_in_a_cell": {"N": 36, "O": 20, "Ta": 56}, "in_r²SCAN_without_spin": {"density_g_cm3": 13.16, "one_cell's_rough_bulk_modulus_GPa": 230, "states_at_the_Fermi_level_per_eV_and_atom": 0.28, "mean_Bader_charges_e": {"N": -1.71, "O": -1.29, "Ta": 1.56}}}, "over_the_hops": {"on_Ta_sites": {"substitution_energy_eV": {"count": 4, "mean": {"r²SCAN": 3.07, "PBEsol": 2.94, "RPBE": 2.83}, "r²SCAN's_range": [1.69, 4.31], "r²SCAN's_standard_error": 0.57, "methods'_agreement_beyond_0.05_eV": {"on_each_member's_sign": {"agree": 4, "disagree": 0}, "on_each_pair's_order": {"agree": 6, "disagree": 0}}}, "binding_to_the_vacancy_eV": {"count": 3, "mean": {"PBEsol": 0.14, "RPBE": 0.04}, "r²SCAN's_range": [-0.33], "r²SCAN's_standard_error": 0.26, "methods'_agreement_beyond_0.05_eV": {"on_each_member's_sign": {"agree": 3, "disagree": 0}, "on_each_pair's_order": {"agree": 3, "disagree": 0}}}, "barrier_eV": {"count": 2, "mean": {"PBEsol": 1.29, "RPBE": 1.34}, "r²SCAN's_range": [1.07], "methods'_agreement_beyond_0.05_eV": {"on_each_member's_sign": {"agree": 2, "disagree": 0}, "on_each_pair's_order": {"agree": 1, "disagree": 0}}}, "activation_over_the_host's_own_atom_eV": {"count": 2, "mean": {"PBEsol": -0.58, "RPBE": -0.23}, "r²SCAN's_range": [-0.33], "r²SCAN's_standard_error": 0.09, "methods'_agreement_beyond_0.05_eV": {"on_each_member's_sign": {"agree": 2, "disagree": 0}, "on_each_pair's_order": {"agree": 0, "disagree": 0, "too_close_to_tell": 1}}}}}, "hops": [{"hop": 1, "cell": 1, "between_sites_of": "Ta", "doubts": ["Some of these results are doubtful; see the notes after them."], "barrier_eV": {"PBEsol": 1.67, "RPBE": 1.7}, "end_over_start_eV": {"r²SCAN": 1.75, "PBEsol": 1.52, "RPBE": 1.57}, "substitution_energy_eV": {"r²SCAN": 3.61, "PBEsol": 3.39, "RPBE": 3.17}, "binding_to_the_vacancy_eV": {"r²SCAN": 0.33, "PBEsol": 0.12, "RPBE": 0.16}, "activation_over_the_host's_own_atom_eV": {"PBEsol": -0.58, "RPBE": -0.26}, "barrier_of_the_host's_own_atom_eV": {"r²SCAN": 2.1, "PBEsol": 2.14, "RPBE": 1.8}, "vacancy's_formation_energy_with_no_guest_eV": {"r²SCAN": 0.29, "PBEsol": 0.33, "RPBE": -0.15}, "log10_of_the_hop's_rate_per_s": {"100 °C": {"r²SCAN": -12.9, "PBEsol": -9.7, "RPBE": -10.1, "spread": 3.2}, "400 °C": {"r²SCAN": -1.2, "PBEsol": 0.6, "RPBE": 0.4, "spread": 1.8}}, "in_r²SCAN": {"with_no_vacancy": {"distance_from_the_site_Å": 0.4, "neighbours": {"N": {"count": 2, "shortest_Å": 2.03, "mean_Å": 2.29}, "Ta": {"count": 10, "shortest_Å": 2.85, "mean_Å": 3.16}}, "charge_e": 0.52, "volume_Å³": 17.7, "moment_μB": 0.0}, "at_the_start": {"neighbours": {"N": {"count": 2, "shortest_Å": 2.02, "mean_Å": 2.27}, "Ta": {"count": 9, "shortest_Å": 2.82, "mean_Å": 3.16}}, "charge_e": 0.44, "volume_Å³": 18.9, "moment_μB": 0.0, "atoms_near": "N -0.92 1.71 -0.57; N -0.85 -2.38 -0.02; N 1.93 -1.48 -0.87; N 0.97 -1.23 2.14; Ta -1.38 -1.34 -2.05; Ta -2.49 -1.20 0.60; Ta 1.34 -0.08 -2.54; Ta 1.88 0.77 2.07; N -0.02 1.52 2.48; O 1.42 1.89 -1.99; Ta -0.24 3.01 0.84; O 1.97 2.41 0.63; N -2.95 -0.05 -1.19; Ta 0.72 -3.15 -1.13; Ta -2.88 1.85 -0.06; Ta -0.48 2.54 -2.34; O 3.42 0.15 0.87; Ta -0.54 -0.26 3.48"}, "at_the_top": {"neighbours": {"N": {"count": 1, "shortest_Å": 2.37, "mean_Å": 2.37}, "O": {"count": 5, "shortest_Å": 2.05, "mean_Å": 2.21}, "Ta": {"count": 4, "shortest_Å": 3.0, "mean_Å": 3.17}}, "charge_e": 2.01, "volume_Å³": 13.9, "moment_μB": 0.0, "atoms_near": "O 0.29 -1.02 -1.75; O -1.68 0.55 -1.05; O -1.02 1.61 1.29; O 0.56 -0.34 2.21; O 0.81 2.11 -0.65; N -1.14 -2.08 0.15; O 2.60 0.77 0.85; N 1.67 -2.40 0.43; Ta -2.03 -1.35 -1.74; Ta 2.41 -0.87 1.90; Ta -0.99 3.02 -0.24; O 2.44 0.75 -2.01; Ta 0.19 -3.08 -1.19; Ta -0.42 -2.94 1.93; Ta 2.12 2.82 0.70"}, "moving_most_across_the_top": "O, 2.3 Å from the guest", "at_the_end": {"neighbours": {"N": {"count": 1, "shortest_Å": 2.38, "mean_Å": 2.38}, "O": {"count": 5, "shortest_Å": 2.05, "mean_Å": 2.22}, "Ta": {"count": 5, "shortest_Å": 3.0, "mean_Å": 3.23}}, "charge_e": 2.02, "volume_Å³": 13.7, "moment_μB": 0.0}, "jump_Å": 3.36, "neighbours_left_behind": 10, "other_atoms_that_moved_over_1_Å": [], "band": [[0.0, 0.0], [0.2, 0.74], [1.0, 0.99], [1.5, 1.07], [2.3, 0.63], [2.4, 0.57], [2.5, 0.49], [2.7, 0.84], [3.1, 1.29], [3.3], [3.4, 1.52]], "moved_with_spin": false, "rise_in_the_cell's_pressure_from_start_to_top_GPa": -0.31, "estimated_change_at_a_relaxed_volume_eV": {"barrier": 0.01}}, "notes_on_the_results": {"doubts": ["The motion across the top is chiefly that of other atoms, so the barrier of the hopping atom's own step may differ."]}}, {"hop": 2, "cell": 1, "between_sites_of": "Ta", "doubts": ["Some of these results are doubtful; see the notes after them."], "barrier_eV": {"r²SCAN": 1.07, "PBEsol": 0.91, "RPBE": 0.97}, "end_over_start_eV": {"r²SCAN": 0.73, "PBEsol": 0.7, "RPBE": 0.89}, "substitution_energy_eV": {"r²SCAN": 1.69, "PBEsol": 1.68, "RPBE": 1.47}, "binding_to_the_vacancy_eV": {"r²SCAN": -0.33, "PBEsol": -0.32, "RPBE": -0.57}, "activation_over_the_host's_own_atom_eV": {"r²SCAN": -0.33, "PBEsol": -0.58, "RPBE": -0.21}, "barrier_of_the_host's_own_atom_eV": {"r²SCAN": 1.73, "PBEsol": 1.81, "RPBE": 1.76}, "vacancy's_formation_energy_with_no_guest_eV": {"r²SCAN": 1.15, "PBEsol": 1.38, "RPBE": 0.66}, "log10_of_the_hop's_rate_per_s": {"100 °C": {"r²SCAN": -1.5, "PBEsol": 0.6, "RPBE": -0.2, "spread": 2.1}, "400 °C": {"r²SCAN": 5.2, "PBEsol": 6.3, "RPBE": 5.9, "spread": 1.1}}, "in_r²SCAN": {"with_no_vacancy": {"distance_from_the_site_Å": 0.5, "neighbours": {"Ta": {"count": 9, "shortest_Å": 2.73, "mean_Å": 2.97}}, "charge_e": -0.72, "volume_Å³": 22.4, "moment_μB": 0.0}, "at_the_start": {"neighbours": {"Ta": {"count": 10, "shortest_Å": 2.8, "mean_Å": 3.13}}, "charge_e": -0.74, "volume_Å³": 26.5, "moment_μB": 0.0, "atoms_near": "N -2.44 0.98 0.47; Ta 1.88 0.57 1.99; Ta 2.54 0.51 -1.24; Ta -1.06 -2.73 -0.40; N -2.00 -1.87 1.33; N 1.63 2.31 -1.28; Ta 2.12 -2.14 0.76; Ta -1.04 0.13 -2.97; Ta -2.11 -0.01 2.43; O 1.02 -2.96 -0.80; Ta -3.10 -0.90 -0.21; Ta -0.20 2.66 -1.84; N -0.69 -1.89 -2.56; Ta 1.34 -1.80 -2.46; Ta -0.25 -2.40 2.32; N 1.63 -1.48 2.63"}, "at_the_top": {"neighbours": {"N": {"count": 1, "shortest_Å": 2.27, "mean_Å": 2.27}, "Ta": {"count": 6, "shortest_Å": 2.7, "mean_Å": 2.92}}, "charge_e": -0.19, "volume_Å³": 23.1, "moment_μB": 0.0, "atoms_near": "N -1.82 -0.62 -1.21; Ta 2.50 -0.99 0.27; Ta -1.79 -1.85 0.95; N 1.73 0.30 -2.14; Ta 1.53 2.03 1.24; Ta 0.97 -0.47 2.72; Ta -1.68 1.12 2.14; N -2.06 2.14 0.21; N 0.80 2.84 -0.47; Ta -3.36 0.36 -0.18; N 2.82 0.45 1.89; N -0.25 -2.60 2.31; N -1.10 2.07 -2.59"}, "moving_most_across_the_top": "Ta, 2.7 Å from the guest", "at_the_end": {"neighbours": {"N": {"count": 1, "shortest_Å": 2.2, "mean_Å": 2.2}, "Ta": {"count": 6, "shortest_Å": 2.64, "mean_Å": 2.86}}, "charge_e": -0.18, "volume_Å³": 22.0, "moment_μB": 0.0}, "jump_Å": 2.47, "neighbours_left_behind": 8, "other_atoms_that_moved_over_1_Å": ["N 1.3"], "band": [[0.0, 0.0], [0.1, 0.12], [0.4, 0.36], [1.1, 0.6], [1.6, 0.55], [2.0, 0.58], [2.1, 0.82], [2.2, 0.87], [2.3], [2.4, 0.59], [2.5, 0.46]], "other_bands'_tops_eV": ["0.92"], "moved_with_spin": false, "rise_in_the_cell's_pressure_from_start_to_top_GPa": -0.35, "estimated_change_at_a_relaxed_volume_eV": {"barrier": 0.02}}, "notes_on_the_results": {"doubts": ["At the start, a host atom lies over 1 Å from its place in the hop of the host's own atom.", "At the end, the guest lies over 1 Å from its place in the hop of the host's own atom."]}}, {"hop": 3, "cell": 2, "between_sites_of": "Ta", "no_barrier": "From both sites the guest relaxed to within 1 Å of one place, so it makes no hop between them.", "no_binding": "The guest's places with and without the vacancy are 1.2 Å apart, so the difference between two sites might count as binding.", "substitution_energy_eV": {"r²SCAN": 4.31, "PBEsol": 3.99, "RPBE": 3.95}, "barrier_of_the_host's_own_atom_eV": {"r²SCAN": 0.73, "PBEsol": 0.62, "RPBE": 0.75}, "vacancy's_formation_energy_with_no_guest_eV": {"r²SCAN": 0.76, "RPBE": 0.44}, "in_r²SCAN": {"with_no_vacancy": {"distance_from_the_site_Å": 0.2, "neighbours": {"N": {"count": 2, "shortest_Å": 2.07, "mean_Å": 2.18}, "O": {"count": 1, "shortest_Å": 2.4, "mean_Å": 2.4}, "Ta": {"count": 8, "shortest_Å": 2.67, "mean_Å": 2.95}}, "charge_e": 0.5, "volume_Å³": 17.2, "moment_μB": 0.0}, "at_the_start": {"neighbours": {"N": {"count": 3, "shortest_Å": 2.05, "mean_Å": 2.11}, "Ta": {"count": 6, "shortest_Å": 2.82, "mean_Å": 3.11}}, "charge_e": 1.2, "volume_Å³": 17.3, "moment_μB": 0.0}}}, {"hop": 4, "cell": 3, "between_sites_of": "Ta", "no_barrier": "From both sites the guest relaxed to within 1 Å of one place, so it makes no hop between them.", "doubts": ["Some of these results are doubtful; see the notes after them."], "substitution_energy_eV": {"r²SCAN": 2.68, "PBEsol": 2.68, "RPBE": 2.73}, "binding_to_the_vacancy_eV": {"PBEsol": 0.63, "RPBE": 0.53}, "barrier_of_the_host's_own_atom_eV": {"r²SCAN": 1.41, "PBEsol": 1.34}, "vacancy's_formation_energy_with_no_guest_eV": {"r²SCAN": -0.07, "PBEsol": 0.82, "RPBE": -0.15}, "in_r²SCAN": {"with_no_vacancy": {"distance_from_the_site_Å": 0.3, "neighbours": {"Ta": {"count": 8, "shortest_Å": 2.71, "mean_Å": 2.88}}, "charge_e": -0.73, "volume_Å³": 21.6, "moment_μB": 0.0, "cell's_moment_μB": 0.3}, "at_the_start": {"neighbours": {"N": {"count": 1, "shortest_Å": 2.16, "mean_Å": 2.16}, "Ta": {"count": 8, "shortest_Å": 2.71, "mean_Å": 3.07}}, "charge_e": 0.06, "volume_Å³": 21.6, "moment_μB": 0.0, "atoms_near": "N 1.92 0.98 0.05; Ta 1.51 0.98 2.03; Ta -2.03 -0.67 -1.73; N 0.06 2.80 -0.47; O -1.14 -1.84 1.89; N -0.06 -1.43 -2.52; Ta -1.85 0.10 2.31; N -2.94 -0.52 0.33; O 1.21 -2.73 0.32; Ta 1.58 1.93 -1.74; Ta -1.02 2.76 1.21; Ta 0.97 -1.96 2.32; N 0.09 0.13 3.28; Ta -0.40 -3.05 -1.29; Ta -1.64 2.43 -1.69; N -0.11 1.70 -3.05"}}, "notes_on_the_results": {"doubts": ["At the start, a host atom lies over 1 Å from its place in the hop of the host's own atom."]}}], "run_times": ["r²SCAN relaxations and elastic bands in our DFT code, for a hop into a vacancy, 4 runs (111 atoms): 40 to 63 s each on one H200.", "searches for lower electronic states, and single points in r²SCAN, PBEsol and RPBE, in our DFT code, 6 runs (111 to 112 atoms): 53 to 161 s each on one H200.", "a search for paths on the learned potential PET-MAD-S 1.6, 4 runs (111 atoms): 98 to 1,004 s each on 4 vCPUs (AMD EPYC).", "r²SCAN relaxations and elastic bands in our DFT code, for a hop into a vacancy, 4 runs (111 atoms): 20 to 146 s each on one H100.", "searches for lower electronic states, and single points in r²SCAN, PBEsol and RPBE, in our DFT code, 9 runs (111 to 112 atoms): 50 to 137 s each on one H100.", "r²SCAN relaxations in our DFT code, of a guest on the host's site, 4 runs (112 atoms): 332 to 551 s each on 8 vCPUs (AMD EPYC 9755).", "r²SCAN relaxation of an element's crystal in our DFT code, 2 runs (1 to 2 atoms): 19 to 23 s each on 8 vCPUs (AMD EPYC, AMD EPYC 9755).", "PBEsol relaxation of an element's crystal in our DFT code, 2 runs (1 to 2 atoms): 14 to 16 s each on 8 vCPUs (AMD EPYC, AMD EPYC 9755).", "RPBE relaxation of an element's crystal in our DFT code, 2 runs (1 to 2 atoms): 14 to 16 s each on 8 vCPUs (AMD EPYC, AMD EPYC 9755)."]}